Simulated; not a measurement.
{"formula": "CaYAlO4", "space_group": "I4mm", "property": "Seebeck coefficient against doping and temperature", "of": {"carriers": "electrons"}, "method": {"name": "Boltzmann equation at a constant relaxation time, on HSE06's bands with spin–orbit coupling, as our own script fitted them to its levels and r²SCAN's", "program": "The DFT code and BoltzTraP2 26.3.1", "known_error": "In our only tests with gaps over 1 eV in r²SCAN, on three oxides and TiCoSb, whose gaps reach 2.2 eV, it fell short of all 14 measured coefficients, typically by a third."}, "notes": ["BoltzTraP2 interpolated the bands from 157 k-points that symmetry leaves distinct, and misses further points near the edges by about 1 meV.", "Each mass is that of one parabolic band with as many electrons and the same conductivity or Seebeck coefficient.", "The values without an axis are for grains of all orientations side by side.", "While one sign of carrier conducts, the coefficient depends on how the relaxation time changes with energy, and not on its length. The second set of values has scattering in proportion to the density of states, which in doped crystals missed measurements by more, nearly always falling short, and sometimes had the wrong sign.", "The highest power factor is sought among the dopings of 10¹⁷ to 10²¹ per cm³ that give the coefficient the carriers' own sign, and leave the Fermi level within 0.5 eV of the gap.", "Doping only moves the Fermi level in the static crystal's bands, which is crude at 10²¹ per cm³. Phonon drag and polarons are left out, and whether the crystal can be so doped or so heated isn't calculated.", "The remaining notes are on the crystal's structure and ground state.", "The gap in r²SCAN is typically 20 to 30% too narrow, by our tests."], "caution": "Some of these results are doubtful; see the notes after them.", "values": {"net_doping_per_cm3": [1e+18, 1e+19, 1e+20, 1e+21], "seebeck_coefficient_microvolt_per_K": {"300 K": [-425, -232, -78, null], "600 K": [-514, -318, -139, null], "900 K": [-567, -370, -183, null]}, "seebeck_coefficient_with_scattering_by_density_of_states_microvolt_per_K": {"300 K": [-376, -189, -52, null], "600 K": [-466, -271, -101, null], "900 K": [-517, -321, -138, null]}, "seebeck_coefficient_by_axis_microvolt_per_K": {"a": {"300 K": [-425, -232, -79, null], "600 K": [-515, -318, -140, null], "900 K": [-568, -371, -184, null]}, "c": {"300 K": [-424, -232, -78, null], "600 K": [-512, -316, -137, null], "900 K": [-564, -366, -178, null]}}, "conductivity_over_relaxation_time_1e18_per_ohm_m_s": {"300 K": [0.048, 0.48, 4.7, null], "600 K": [0.047, 0.47, 4.6, null], "900 K": [0.046, 0.46, 4.5, null]}, "conductivity_over_relaxation_time_by_axis_1e18_per_ohm_m_s": {"a": {"300 K": [0.053, 0.53, 5.2, null], "600 K": [0.052, 0.52, 5.1, null], "900 K": [0.051, 0.51, 5.0, null]}, "c": {"300 K": [0.038, 0.38, 3.7, null], "600 K": [0.037, 0.37, 3.6, null], "900 K": [0.036, 0.36, 3.5, null]}}, "fermi_level_above_the_conduction_band_bottom_eV": {"300 K": [-0.06, 0.0, 0.13, null], "600 K": [-0.18, -0.06, 0.11, null], "900 K": [-0.32, -0.14, 0.08, null]}, "conductivity_mass_in_electron_masses": {"300 K": [0.59, 0.59, 0.6, null], "600 K": [0.6, 0.6, 0.61, null], "900 K": [0.62, 0.62, 0.63, null]}, "seebeck_mass_in_electron_masses": {"300 K": [0.59, 0.59, 0.59, null], "600 K": [0.59, 0.59, 0.59, null], "900 K": [0.59, 0.59, 0.59, null]}, "highest_power_factor_over_relaxation_time_1e10_W_per_m_K2_s": {"300 K": 3.2, "600 K": 8.9, "900 K": 16}, "doping_at_that_power_factor_per_cm3": {"300 K": 4e+19, "600 K": 1e+20, "900 K": 2e+20}, "seebeck_coefficient_at_that_power_factor_microvolt_per_K": {"300 K": -130, "600 K": -134, "900 K": -137}, "gap_of_these_bands_eV": 5.14}, "structure": {"cell": {"a": 3.639, "c": 11.803}, "sites": [["Ca", "2a", 0, 0, 0], ["Y", "2a", 0, 0, 0.2847], ["Al", "2a", 0, 0, 0.6378], ["O", "2a", 0, 0, 0.4735], ["O", "2a", 0, 0, 0.8108], ["O", "4b", 0, 0.5, 0.1487]], "relaxed_in": "r²SCAN", "starting_structure": "a calculated one from the Materials Project"}, "ground_state": {"method": "r²SCAN", "program": "dft", "energy_above_hull_meV_per_atom": 16, "magnetic_order": "none"}, "notes_on_the_results": {"notes": ["The bands are r²SCAN's, corrected by a fit to HSE06's own levels at 60 k-points. Near the edges the fit misses a point that is left out of it by about 4 meV, on average.", "The bands have a gap of 5.14 eV, against a gap of 4.09 eV in r²SCAN with spin–orbit coupling.", "Within 0.3 eV of their bottom, the conduction bands have minima at the zone-boundary point k = (0, 0, 1) (one valley). Here k is in the reciprocal axes of the conventional cell. Valleys with a barrier of under 15 meV between them count as one.", "A null Seebeck coefficient at one doping is where the Fermi level would lie over 0.5 eV beyond the gap, which wasn't calculated."]}, "run_times": {"this_property": ["r²SCAN+SOC single point with band energies, 2 runs (7 atoms, 147 k-points): 5 s (bands at 92 k-points) and 6 s (bands at 60 k-points) on 16 vCPUs.", "r²SCAN+SOC single point with band energies, 3 runs (7 atoms, 147 k-points): from 16 s (bands at 12 k-points) to 21 s (bands at 32 k-points) on 4 vCPUs (Intel Xeon), summing to 55 s.", "Gaussian-process model of a hybrid's correction to the bands, 3 runs: 1 to 2 s each on 4 vCPUs (Intel Xeon), summing to 4 s.", "HSE06+SOC single point with band energies, 2 runs (7 atoms, 75 k-points, light settings): 51 s (bands at 20 k-points) and 57 s (bands at 28 k-points) on 16 vCPUs (Intel Xeon).", "BoltzTraP2, band interpolation and Boltzmann transport (7 atoms, 14 bands, 157 irreducible k-points): 9 s on 4 vCPUs (Intel Xeon).", "BoltzTraP2, band interpolation and search for valleys (7 atoms, 14 bands, 157 irreducible k-points): 4 s on 4 vCPUs (Intel Xeon).", "Together these used 37 vCPU-minutes."]}}